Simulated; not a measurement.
{"formula": "RbNaMg2Sb2", "space_group": "P4mm", "property": "spin–orbit splittings at the band edges", "method": {"name": "r²SCAN with spin–orbit coupling", "program": "dft", "known_error": "In our tests on 11 semiconductors with no atom heavier than tellurium, r²SCAN's split-off energies were typically 5% under the measured ones (in Carrier and Wei, arXiv:cond-mat/0403409), while its gaps are usually too narrow, and its spin splittings have had only one test against measurement (Sakano et al., arXiv:1205.3005)."}, "notes": ["The bands, and so the gap, were made self-consistent with spin–orbit coupling, with no atom moved.", "The remaining notes are on the crystal's structure and ground state.", "The gap in r²SCAN+rVV10 is typically 20 to 30% too narrow, by our tests.", "With spin–orbit coupling a gap in r²SCAN+rVV10 is usually too narrow, so it needn't be nearer the real one than the gap without."], "structure": {"cell": {"a": 4.737, "c": 8.341}, "sites": [["Rb", "1a", 0, 0, 0], ["Na", "1b", 0.5, 0.5, 0.3155], ["Mg", "2c", 0.5, 0, 0.6329], ["Sb", "1a", 0, 0, 0.4284], ["Sb", "1b", 0.5, 0.5, 0.83]], "relaxed_in": "r²SCAN+rVV10", "starting_structure": "a calculated one from the Open Quantum Materials Database"}, "values": {"r²SCAN_gap_without_the_coupling_eV": 1.45, "r²SCAN_gap_with_the_coupling_eV": 1.26, "valence_top_at": "Z", "conduction_bottom_at": "Γ", "valence_spin_splitting_meV": 0, "valence_spin_splitting_coefficient_α_eV_Å": "under 0.05", "conduction_spin_splitting_meV": 0, "conduction_spin_splitting_coefficient_α_eV_Å": 0.21}, "ground_state": {"method": "r²SCAN+rVV10", "program": "dft", "energy_above_hull_meV_per_atom": 28, "magnetic_order": "none"}, "notes_on_the_results": {"notes": ["Without the coupling, neither edge is a threefold level that lies clear of the other bands, so no split-off energy is given.", "Spins at the valence edge: the band's two branches lie within 1 meV of each other. Near Z they have no splitting that is linear in k, or one with a coefficient under 0.05 eV Å.", "Spins at the conduction edge: the band's two branches lie within 1 meV of each other. Near Γ they part by 2αk, with a linear coefficient α of 0.21 eV Å across [0 0 1] and next to nothing along it. The spins circle round the point at right angles to k, in Rashba's pattern. Their component along any one axis makes up at most 50% of their squared length, with each direction of k weighted by its splitting squared. Rashba's pattern makes up 100% of the spins' squared length, with the same weights."]}, "run_times": {"this_property": ["r²SCAN single point, 2 runs (6 atoms): 7 s (75 k-points) and 16 s (192 k-points) on 4 vCPUs (Intel Xeon).", "r²SCAN single point with band energies, 2 runs (6 atoms, 75 k-points): 10 s (bands at 12 k-points) and 24 s (bands at 59 k-points) on 4 vCPUs (Intel Xeon).", "r²SCAN+SOC single point with band energies (6 atoms, 75 k-points, with a search for the band edges over many further k-points): 17 s on 16 vCPUs (Intel Xeon).", "Together these used 8.3 vCPU-minutes."]}}